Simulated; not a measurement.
{"formula": "Zr10CuSn7", "space_group": "P-31m", "property": "Mössbauer parameters", "of": {"nucleus": "119Sn"}, "method": {"name": "r²SCAN", "program": "dft", "known_error": "In our tests its isomer shifts missed 27 measured ones by 0.12 mm/s on average, and its splittings were typically a quarter off, and too large for tin(II)."}, "notes": ["The parameters are for atoms at rest. Velocities are for the γ ray of 23.87 keV. The splitting has the sign of eQVzz, for the excited level's tabulated quadrupole moment Q of −132 mb (Stone, IAEA, INDC(NDS)-0833, 2021). A site's number counts its element's sites in the structure's order.", "The isomer shift is against CaSnO₃ or SnO₂, from the density at the nucleus by a straight line that is fitted to the measured shifts of 27 sites. How well it ranks similar crystals hasn't been tested.", "Spin–orbit coupling is left out, which can move the gradients at and beside Sn. In our tests it moved some heavy elements' by next to nothing, and Bi's in Bi₂Se₃ by over half.", "Where the asymmetry is near 1, the signs and Vzz's axis say little."], "values": {"sites": {"Sn1": {"isomer_shift_mm_per_s": 1.93, "quadrupole_splitting_mm_per_s": -0.61, "Vzz_1e21_V_per_m2": 7.32, "asymmetry": 0, "Vzz_axis": "along c (towards a neighbouring Cu)"}, "Sn2": {"isomer_shift_mm_per_s": 1.69, "quadrupole_splitting_mm_per_s": -0.7, "Vzz_1e21_V_per_m2": 7.44, "asymmetry": 0.91, "Vzz_axis": "towards a neighbouring Zr"}}, "mean_isomer_shift_mm_per_s": 1.72}, "structure": {"cell": {"a": 8.728, "c": 5.919}, "sites": [["Zr", "2c", "1/3", "2/3", 0], ["Zr", "2d", "1/3", "2/3", 0.5], ["Zr", "6k", 0.2709, 0, 0.2381], ["Cu", "1a", 0, 0, 0], ["Sn", "1b", 0, 0, 0.5], ["Sn", "6k", 0.3863, 0, 0.746]], "relaxed_in": "r²SCAN", "starting_structure": "a guess, made by putting other elements into another crystal's structure, and relaxing or resizing it with learned potentials"}, "ground_state": {"method": "r²SCAN", "program": "dft", "energy_above_hull_meV_per_atom": 0, "magnetic_order": "none"}, "notes_on_the_results": {"notes": ["By Löwdin's projections, Sn1's valence shell holds 1.33 s and 3.03 p electrons, of which the p orbital along the axis of Vzz holds 1.04 electrons, and the two across it 0.99 each on average; Sn2's valence shell holds 1.34 s and 3.13 p electrons, of which the p orbital along the axis of Vzz holds 0.99 electrons, and the two across it 1.07 each on average. These counts move charge from anions to cations, so they compare only between sites with like neighbours, and to about 0.03 electron. In our tests an imbalance of under 0.2 electron followed the gradient poorly. In a few test crystals an s electron was worth about +3.6 mm/s of shift, and a p electron −0.4."]}, "run_times": {"this_property": ["r²SCAN single point with electric field gradients, 2 runs (18 atoms): 18 s (324 k-points) and 26 s (588 k-points) on 16 vCPUs.", "r²SCAN single point (18 atoms, 324 k-points): 27 s on 16 vCPUs (AMD EPYC).", "Together these used 19 vCPU-minutes."]}}